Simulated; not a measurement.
{"fragment": "Ti(N(CH3)2)2Cl2", "formula": "TiC4H12N2Cl2", "covered_by": "Cl*, 10 in the cell, or 7.3 a nm²", "face": "γ-TiAl(110)", "about": "Part of a network of reactions for the thermal atomic layer deposition of TiAl on itself. The slab was cut from the crystal at rev-vdW-DF2's lattice (a = 2.808, c = 4.064 Å), and is 8.4 Å thick, with its lowest 57% of atoms held and Al outermost. Its indices are those of the usual four-atom cell, whose a is √2 times that one. In rev-vdW-DF2 it had the lowest surface energy, by only 1 to 3%, of 8 endings of 5 low-index faces that aren't polar, each in its smallest cell, at chemical potentials midway between those of the film's equilibria with its two neighbouring solids. In rev-vdW-DF2's tests of this slab with Cl, CO and an adatom, a finer k-mesh than the energies' moved an energy of adsorption by up to 0.02 eV (1.3%), a wider cell (where the site was the same) by 0.02 eV (1.4%), and more held layers by 0.09 eV (6.0%), where the percentages are of those energies' mean size. The film is taken to be this form of the crystal, though it may grow in another, or be amorphous. The clean slab has no moment in rev-vdW-DF2, but r²SCAN+rVV10 has a magnetic state that is 5 meV an atom lower, which isn't used.", "method": "Plane-wave PAW DFT in our DFT code. rev-vdW-DF2 made the structures and vibrations, from starts that learned potentials proposed, and r²SCAN+rVV10, optB88-vdW and RPBE are single points on those structures. optB88-vdW is close kin to rev-vdW-DF2, so their agreement shows little. RPBE has no dispersion, so it binds large fragments too weakly, to the slab and to each other. A star marks what is adsorbed. Energies are electronic, with no zero-point energy unless they say so. PET-MAD ran with D3 dispersion. The slab is Al48Ti36, with its lowest 48 atoms held, in a cell of 1.37 nm² by 30 Å, with a dipole correction. Its k-mesh is 2×2 shifted for structures and 3×3 for energies, which are extrapolated from a Gaussian smearing of 0.2 eV. Each energy had a search for lower electronic states. rev-vdW-DF2's also tested for a magnet, and the other methods have spin only where it found one. In a bond or a structure the slab's atoms are marked (s) and the layer's (l), and z is from the slab's highest atom under the layer alone. Atoms count as bonded within 1.22 times the sum of their covalent radii plus 0.1 Å, and hollows of different stacking aren't told apart. Wavenumbers are with the slab held still, so by the reduced mass the stretch of a bond to one of its atoms is too low, by up to about half where that atom is much the lighter. The layer is held still too, so the stretch of a heavy atom's bond to one of its light atoms can be several times too low. The layer's copies are spectators, and whatever the equation names is added to them. Every structure has that same count, which stay whole on the slab but are arranged anew, and its energy is taken against the layer alone, as its own search arranged it, which needn't be the lowest way. What is added can squeeze the spectators into the rest of a small cell, which can cost more than on a wide face at this coverage. Only a metal atom that is added, bare or in a complex, may bond to spectators, and not if one of its ligands is their like. Any other bond to one counts as another species, and so as another step. Whether such a layer would form, or last at a process's temperature, isn't tested here.", "the_layer_alone_in_rev-vdW-DF2": {"copies_by_their_bonds": {"Cl to 2 Al": 5, "Cl to 1 Al and 2 Ti": 3, "Cl to 1 Al": 2}, "it_rebuilds_the_face": "It moves atoms of the slab by up to about 1.5 Å."}, "known_errors": ["Against 9 binding energies of H, O and small molecules on Ru, Rh and Ir, derived from measurements, the mean absolute error was 0.33 eV (29% of the mean size) in rev-vdW-DF2, 0.49 (43%) in r²SCAN+rVV10, 0.33 (29%) in optB88-vdW and 0.29 (25%) in RPBE. In rev-vdW-DF2, all of them were too strong. RPBE's error is mostly that of NH₃ and two alkanes, which it binds too weakly or not at all. In rev-vdW-DF2, 7 differences between them of over 0.2 eV (0.61 on average) were 25% off, and 100% had the right sign. So rev-vdW-DF2 missed our pass mark (0.2 eV and 25%, with differences under 50% off and 85% right in sign). Trends between faces are barely tested. No measured case had a halogen, a precursor or a large ligand, or was on Mo or a compound.", "In all 26 whole reactions that were checked against tabulated enthalpies (of metal halides, carbonyls and RuO₄), all four methods put the way from the gaseous precursor to the film too far uphill, by a mean 1.6 to 1.9 eV a molecule (47% to 57% of the mean size). Their spread doesn't show this error, and how it's shared among the steps is unknown.", "That check is of clean faces. Among spectators only two values were checked, water's binding among O on Ru and CO's barrier to burning among O on Rh (with 0.44 of a layer, against the measured 0.5), and the mean absolute error was 0.18 eV (20% of the mean size) in rev-vdW-DF2, 0.33 (37%) in r²SCAN+rVV10, 0.18 (21%) in optB88-vdW and 0.27 (30%) in RPBE. These are too few for a pass.", "A lower arrangement may exist. A fragment that is no step's reactant has seldom had such a start.", "Of 161 random states and tops on covered faces, a search twice as long from another seed found one lower by over 0.1 eV for 29 (18%), by 1.12 eV at most, and only a higher one for 25. It found one for 1 of the 2 that had none.", "In 14 random cases with no spin in the narrower cells, VASP's r²SCAN+rVV10 gave the saddles' heights over their two ends within 0.008 eV of this program's on average (1.0% of their mean size), and 0.04 eV at worst."], "search": "The learned potential PET-MAD relaxed 112 starts, and then 192 changes to the lowest. The starts brought the free molecule down onto the layer or into a hole in it, or took its poses from the clean face, so a lower form may lie behind a barrier. Some were set aside, as one of the slab's atoms left its site (16 starts); it bonded to a spectator (11 starts). Another learned potential relaxed the lowest again. DFT relaxed 7 of the proposed structures.", "reaction": "Ti(N(CH3)2)2Cl2(g) → Ti(N(CH3)2)2Cl2*", "its_energy_eV": {"covered": {"rev-vdW-DF2": -0.88, "optB88-vdW": -1.13, "signs": "differ, but only by RPBE's"}, "clean": {"rev-vdW-DF2": -2.32, "r²SCAN+rVV10": -2.51, "optB88-vdW": -2.41, "RPBE": -0.43}}, "rise_from_the_clean_face_eV": {"rev-vdW-DF2": 1.44, "optB88-vdW": 1.28, "signs": "agree"}, "in_rev-vdW-DF2": {"bonded": "Cl to 1 Al", "bonded_on_the_clean_face": "Ti to 4 Al and 1 Ti; N to 1 Al (×2); Cl to 1 Al (×2)", "bonds_to_the_slab_Å": {"Cl20–Al(s)": [2.5]}, "own_bonds_Å": {"Ti1–N6": 1.86, "C2–N6": 1.46, "N6–C7": 1.46, "Ti1–N15": 1.86, "C11–N15": 1.46, "N15–C16": 1.45, "Ti1–Cl20": 2.35, "Ti1–Cl21": 2.23}, "bader_charge_e": -0.04, "bader_charges_e": {"Ti1": 1.92, "C2": 0.33, "N6": -1.1, "C7": 0.32, "C11": 0.31, "N15": -1.1, "C16": 0.35, "Cl20": -0.75, "Cl21": -0.58}, "work_function_eV": {"the_layer_alone": 5.22, "with_it": 4.42}, "wavenumbers_cm-1": "9 22 30 37 41 55 64 66 95 105 113 125 128 150 165 199 204 226 243 282 290 317 325 363 429 573 607 927 933 1035 1042 1045 1050 1097 1098 1121 1132 1240 1244 1385 1391 1407 1411 1413 1420 1428 1430 1434 1442 1454 1458 2892 2897 2898 2901 2940 2953 2955 2958 2977 3016 3026 3038", "to_the_nearest_spectators_Å": ["H4–Cl(l) 2.79", "H12–Cl(l) 3.03", "H12–Cl(l) 3.22"], "structure_Å": "Ti1 0.00 0.00 3.97; C2 -2.33 1.81 4.37; H3 -1.63 2.55 3.96; H4 -3.24 1.83 3.75; H5 -2.61 2.11 5.40; N6 -1.76 0.47 4.37; C7 -2.71 -0.58 4.71; H8 -2.24 -1.57 4.65; H9 -3.10 -0.44 5.73; H10 -3.56 -0.56 4.00; C11 2.56 1.00 3.80; H12 2.96 1.69 3.03; H13 3.23 1.01 4.67; H14 2.57 -0.02 3.38; N15 1.21 1.40 4.19; C16 1.15 2.74 4.76; H17 0.13 2.99 5.07; H18 1.48 3.49 4.02; H19 1.81 2.80 5.64; Cl20 0.12 -0.81 1.77; Cl21 0.66 -1.68 5.28; Al(s) 0.06 -0.82 -0.73; Cl(l) -3.66 0.67 1.25; Cl(l) 4.82 0.21 1.16; Cl(l) 5.24 3.56 1.76"}, "notes": ["Ti(N(CH3)2)2Cl2* is bound differently on the clean face (Ti to 4 Al and 1 Ti; N to 1 Al (×2); Cl to 1 Al (×2)), so the two faces' values are of unlike states."], "doubts": ["Some of these results are doubtful; see the notes after them."], "notes_on_the_results": {"doubts": ["Ti(N(CH3)2)2Cl2*, with the layer, moves an atom of the slab by about 1.85 Å, so it doesn't simply lie on the face as that was cut.", "The layer itself may not last. In rev-vdW-DF2 a structure of it in which one of the slab's atoms left its site lay 0.28 eV lower, and was set aside."]}, "run_times": ["a search for a fragment's layers with the learned potential PET-MAD (108 atoms): 5,760 s on 16 vCPUs (AMD EPYC).", "anneals by molecular dynamics, and relaxations with a learned potential, and not DFT (94 atoms): 125 s on one shared H100.", "relaxations with a learned potential, and not DFT, 2 runs (94 to 115 atoms): 2 s each on one shared H100.", "rev-vdW-DF2 relaxation of a slab in our DFT code, 12 runs (94 to 115 atoms): 84 to 1,200 s each on 16 vCPUs (AMD EPYC, Intel Xeon).", "rev-vdW-DF2 single point on a slab in our DFT code, with a search for lower electronic states, 7 runs (94 to 115 atoms): 27 to 677 s each on 16 vCPUs (AMD EPYC, Intel Xeon).", "a search for a fragment's poses with the learned potential PET-MAD (105 atoms): 1,780 s on 16 vCPUs (AMD EPYC).", "a search for a fragment's poses among spectators with the learned potential PET-MAD (115 atoms): 2,141 s on 16 vCPUs (AMD EPYC).", "r²SCAN+rVV10 single point on a slab in our DFT code, with a search for lower electronic states, 4 runs (94 to 115 atoms): 157 to 307 s each on 16 vCPUs (AMD EPYC, Intel Xeon).", "optB88-vdW single point on a slab in our DFT code, with a search for lower electronic states, 4 runs (94 to 115 atoms): 49 to 135 s each on 16 vCPUs (AMD EPYC, Intel Xeon).", "RPBE single point on a slab in our DFT code, with a search for lower electronic states, 4 runs (94 to 115 atoms): 71 to 156 s each on 16 vCPUs (AMD EPYC, Intel Xeon).", "rev-vdW-DF2 force constants of an adsorbate by finite differences in our DFT code, 4 runs (115 atoms): 813 to 1,639 s each on 16 vCPUs (Intel Xeon).", "rev-vdW-DF2 relaxation with a molecule's height held in our DFT code, with the learned potential PET-MAD choosing the steps (115 atoms): 294 s on 16 vCPUs (AMD EPYC)."]}